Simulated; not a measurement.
{"formula": "NiRhBO5", "space_group": "P-1", "property": "orbital make-up of the electronic states", "method": {"name": "r²SCAN+U (U = 2.4 eV on Ni), with Löwdin's projections of the states", "program": "our DFT code", "known_error": "In our tests on eleven compounds of Cr to Ni, VASP's U, which acts on other orbitals than our DFT code's, gave the d states 1 to 9 points more of the valence edge, in one made the lowest empty state another band's, and moved the d states' centre up by up to 0.4 eV and the anion's p down by up to 0.6 in the five where those were compared, while another choice of orbitals often changes a share by 10 to 60% of itself."}, "notes": ["Our DFT code projects the states on free atoms' orbitals, made orthogonal by Löwdin's method, and our own script averages over energy, so counts and shares are approximate.", "A shell's centre is the mean energy of the middle 80% of its filled states, over all its element's atoms, and its marks are the means around their 10% and 90% points. Its count includes its share of the bonds, so a formally empty shell has one too.", "What a shell has below the lowest energy that is counted, as in the 2s bands of N, O and F, is left out, so its count can be short.", "Energies are from the Fermi level, and states are counted down to −12 eV. A shell may have gaps between its marks, so its centre is a mean and needn't be a level. Weight in a distant band can pull a mark far out, and the centre too.", "The U lowers the filled states of the shell that it acts on and raises the empty ones, so these figures depend on its size.", "Densities of states are of both spins, and are converged to about 5%, except beside narrow peaks and in dips. Those at the Fermi level are averaged over about 0.1 eV, so beside a steep edge they take in its tail.", "The rest of the states lies in shells that aren't named, such as most elements' outer s, or in no orbital, as between the atoms. Most metals' empty p shells aren't projected on, so their neighbours' counts and shares take in part of that weight.", "The remaining notes are on the crystal's structure and ground state.", "r²SCAN+U can choose the wrong magnetic order, or give one to a crystal that really has none.", "With a U, an order of the d orbitals can distort a crystal far more than it really does."], "caution": "The crystal's structure or ground state is in some doubt; see the notes after the results.", "structure": {"cell": {"a": 4.935, "b": 5.168, "c": 6.849, "alpha": 106.57, "beta": 101.43, "gamma": 108.44}, "sites": [["Ni", "2i", 0.3502, 0.7093, 0.2974], ["Rh", "1a", 0, 0, 0], ["Rh", "1b", 0, 0, 0.5], ["B", "2i", 0.3024, 0.6819, 0.7427], ["O", "2i", 0.0289, 0.6486, 0.8072], ["O", "2i", 0.0819, 0.8953, 0.2369], ["O", "2i", 0.3125, 0.4029, 0.6191], ["O", "2i", 0.3279, 0.8704, 0.6089], ["O", "2i", 0.4385, 0.201, 0.0607]], "relaxed_in": "r²SCAN+U (U = 2.4 eV on Ni)", "starting_structure": "a calculated one from the Alexandria database"}, "values": {"filled_shells": {"Ni 3d": {"electrons_per_atom": 8.2, "centre_eV": -3.29, "lower_mark_eV": -5.9, "upper_mark_eV": -1.4}, "Rh 4d": {"electrons_per_atom": 6.9, "centre_eV": -3.72, "lower_mark_eV": -7.4, "upper_mark_eV": -0.6}, "B 2p": {"electrons_per_atom": 0.9, "centre_eV": -5.95, "lower_mark_eV": -7.4, "upper_mark_eV": -2.7}, "O 2p": {"electrons_per_atom": 4.9, "centre_eV": -3.95, "lower_mark_eV": -7.4, "upper_mark_eV": -1.0}}, "states_at_the_fermi_level_per_eV_per_atom": 0.25, "mean_states_per_eV_per_atom_in_ranges_from_the_fermi_level": {"−1.5 to 0 eV": 0.6, "−0.3 to 0 eV": 0.37, "0 to 0.3 eV": 0.22, "0 to 1.5 eV": 0.17}, "shares_at_the_fermi_level_percent": {"O 2p": 56, "Rh 4d": 32, "Ni 3d": 8, "the rest": 3}, "states_at_the_fermi_level_per_eV_per_atom_of_its_element": {"Ni 3d": 0.16, "Rh 4d": 0.64, "B 2p": 0.009, "O 2p": 0.23}}, "ground_state": {"method": "r²SCAN+U", "program": "our DFT code", "energy_above_hull_meV_per_atom": 146, "magnetic_order": "ferrimagnetic"}, "notes_on_the_results": {"notes": ["Within 1.5 eV of the Fermi level the density of states, per eV and atom and averaged over about 0.1 eV, is highest (0.76) at the lower end of that range. Within 1.5 eV of the Fermi level it is lowest (0.000) at the upper end of that range.", "The remaining notes are on the crystal's structure and ground state.", "The crystal's relaxation moved far from the starting structure.", "The crystal's relaxation began in space group C2/c with 16 atoms in the primitive cell, and didn't keep that symmetry.", "The electrons with a U may settle in several states, and this is the lowest that a search found in this cell.", "The crystal comes out as a metal with its U, which suits insulators: a U favours moments, and an order of charges or orbitals that would open a gap can be missed.", "The ground state leaves out spin–orbit coupling, which is strong on Rh, and can change or remove the moments, and with them the order and any gap."]}, "run_times": {"this_property": ["Our DFT code, r²SCAN+U single point with density of states (16 atoms, 384 k-points, 2,475-point k-mesh for the density of states, spin-polarised): 3.4 min on 16 vCPUs (AMD EPYC)."]}}